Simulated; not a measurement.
{"formula": "ThSe", "space_group": "Fm-3m", "property": "optical response and colour of a metal", "method": {"name": "r²SCAN+rVV10", "program": "dft", "known_error": "In our tests on 21 metals, its reflectance near 633 nm missed the measured one by 4 percentage points in the median, but by 19 to 28 in copper, TiN and AuAl₂, and in an earlier test by 38 in VN."}, "notes": ["The spectrum is that of independent particles, without local fields or spin–orbit coupling. The free electrons' damping isn't calculated, but taken as 0.1 eV. The transitions between bands are smeared by 0.1 eV, and their lifetimes, which would smooth peaks and dips, are left out.", "A reflectance is a flat surface's at normal incidence, and the colour is that of its mirror reflection in daylight. They and ε are means over polarisations. The film is free-standing and has that mean ε, and the sunlight is AM1.5G. The sphere is far smaller than the wavelength, and a value for a range is a mean over photon energy. The dip is the lowest clear local minimum from 390 to 750 nm, and its place is only rough.", "The lowest plasmon is taken as the first energy at which ε₁ rises through zero with an ε₂ under 2, or under 5 if that zero is sharp. The strongest peak of energy loss can lie far higher.", "The remaining notes are on the crystal's structure and ground state.", "A real form can lie above another if it is made at high pressure or temperature. DFT can also misrank two forms, as r²SCAN puts rutile above anatase, and hcp Co above bcc."], "structure": {"cell": {"a": 5.922}, "sites": [["Th", "4a", 0, 0, 0], ["Se", "4b", 0.5, 0.5, 0.5]], "relaxed_in": "r²SCAN+rVV10", "starting_structure": "a measured one from the Crystallography Open Database"}, "values": {"unscreened_plasma_energy_of_free_electrons_eV": 5.47, "lowest_plasmon_eV": 2.71, "interband_onset_eV": null, "width_of_clear_window_above_plasmon_eV": 0.0, "reflectance_percent": {"450 nm": 21, "550 nm": 64, "633 nm": 76, "650 nm": 77}, "permittivity_at_633_nm": {"ε1": -9.7, "ε2": 5.4}, "dip_in_reflectance": {"wavelength_nm": 440, "reflectance_percent": 20}, "interband_ε2": {"0.5 eV": 25, "0.75 eV": 41, "1 eV": 46, "1.25 eV": 19, "1.5 eV": 10, "2 eV": 4.6, "3 eV": 5.7, "5 eV": 5.4}, "plasmonic_quality_−ε1/ε2_at_633_nm": 1.8, "colour_CIELAB": {"L*": 83, "a*": 0, "b*": 40, "C*": 40}, "sunlight_absorbed_by_an_opaque_piece_percent": 31, "daylight_through_a_10_nm_film_percent": 61, "absorption_of_a_small_sphere_in_water_um2_per_um3": {"400 to 700 nm": 38, "700 to 1350 nm": 3.5}, "mean_interband_ε2_from_800_to_2500_nm": 29}, "ground_state": {"method": "r²SCAN+rVV10", "program": "dft", "energy_above_hull_meV_per_atom": 7, "magnetic_order": "none"}, "notes_on_the_results": {"notes": ["With the transitions between bands, the lowest plasmon lies at 2.71 eV, where the mean ε₁ rises through zero and ε₂, with the free electrons' part, is 3.2. With such a loss a zero counts only if its width is under a fifth of its energy, and this one's width is 0.44 eV.", "Up to 8 eV, the mean ε₂ of the transitions between bands has local peaks of 65 at 0.9 eV, 7.1 at 3.2 eV and 11 at 5.6 eV. It is already over 1 at 0.3 eV, the lowest energy that is looked at, so no onset is given. It is over 1 at the plasmon, so no clear window, in which it would stay under 1, opens there.", "Between 0.5 and 5 eV, a small sphere of it in water absorbs with its most prominent peak at 2.37 eV, where its cross-section for each volume is 70 μm² per μm³ and ε is −3.4 + 3.6i. The sphere's plasmon needs ε₁ near −3.5 and a small ε₂.", "The remaining notes are on the crystal's structure and ground state.", "The crystal lies 7 meV per atom above another structure of this formula, one from our own calculations in space group P4/nmm."]}, "run_times": {"this_property": ["r²SCAN+rVV10 single point with independent-particle optics (2 atoms, 11×11×11 k-mesh, 28 empty bands): 55 s on 4 vCPUs (AMD EPYC)."]}}